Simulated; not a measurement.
{"formula": "C14H14N2O6Sn", "space_group": "C2/c", "property": "Mössbauer parameters", "of": {"nucleus": "119Sn"}, "method": {"name": "r²SCAN+rVV10", "program": "dft", "known_error": "In our tests its isomer shifts missed 27 measured ones by 0.12 mm/s on average, and its splittings were typically a quarter off, and too large for tin(II)."}, "notes": ["The parameters are for atoms at rest. Velocities are for the γ ray of 23.87 keV. The splitting has the sign of eQVzz, for the excited level's tabulated quadrupole moment Q of −132 mb (Stone, IAEA, INDC(NDS)-0833, 2021).", "The isomer shift is against CaSnO₃ or SnO₂, from the density at the nucleus by a straight line that is fitted to the measured shifts of 27 sites. How well it ranks similar crystals hasn't been tested.", "Spin–orbit coupling is left out, which can move the gradients at and beside Sn. In our tests it moved some heavy elements' by next to nothing, and Bi's in Bi₂Se₃ by over half.", "The remaining notes are on the crystal's structure and ground state.", "In a crystal of molecules, the gap in r²SCAN+rVV10 was typically 35 to 45% narrower than by G₀W₀ in our tests."], "values": {"sites": {"Sn": {"isomer_shift_mm_per_s": 1.3, "quadrupole_splitting_mm_per_s": 4.03, "Vzz_1e21_V_per_m2": -48.6, "asymmetry": 0.08, "Vzz_axis": "at 15° to its shortest bond (to C)"}}}, "structure": {"cell": {"a": 9.101, "b": 13.156, "c": 12.755, "beta": 109.1}, "sites": [["N", "8f", 0.2008, 0.1197, 0.1759], ["H", "8f", 0.0474, 0.434, 0.5735], ["H", "8f", 0.0682, 0.1788, 0.8914], ["H", "8f", 0.1087, 0.1629, 0.4704], ["H", "8f", 0.1029, 0.4244, 0.3807], ["H", "8f", 0.1782, 0.0612, 0.4059], ["H", "8f", 0.1736, 0.0351, 0.6848], ["H", "8f", 0.2667, 0.184, 0.4183], ["Sn", "4e", 0, 0.1841, 0.25], ["C", "8f", 0.0513, 0.4192, 0.8991], ["C", "8f", 0.093, 0.319, 0.8857], ["C", "8f", 0.1356, 0.4974, 0.8747], ["C", "8f", 0.1585, 0.1429, 0.4064], ["C", "8f", 0.2192, 0.303, 0.8473], ["C", "8f", 0.2312, 0.3012, 0.1699], ["C", "8f", 0.2397, 0.0246, 0.1624], ["O", "8f", 0.014, 0.2408, 0.908], ["O", "8f", 0.1167, 0.3113, 0.2068], ["O", "8f", 0.1973, 0.125, 0.8522]], "relaxed_in": "r²SCAN+rVV10", "starting_structure": "a measured one from the Crystallography Open Database"}, "ground_state": {"method": "r²SCAN+rVV10", "program": "dft", "energy_above_hull_meV_per_atom": 212, "magnetic_order": "none"}, "notes_on_the_results": {"notes": ["By Löwdin's projections, Sn's valence shell holds 1.05 s and 1.53 p electrons, of which the p orbital along the axis of Vzz holds 0.67 electrons, and the two across it 0.43 each on average. These counts move charge from anions to cations, so they compare only between sites with like neighbours, and to about 0.03 electron. In our tests such counts followed large changes of a gradient, but not always those of about 10%. In a few test crystals an s electron was worth about +3.6 mm/s of shift, and a p electron −0.4.", "The remaining notes are on the crystal's structure and ground state.", "Its volume ends 7% smaller than in the measured structure from which it began. The calculation leaves out thermal and zero-point expansion."]}, "run_times": {"this_property": ["r²SCAN+rVV10 single point with electric field gradients (74 atoms, 63 k-points): 19 s on 16 vCPUs (AMD EPYC).", "r²SCAN+rVV10 single point (74 atoms, 63 k-points): 32 s on 16 vCPUs (AMD EPYC).", "Together these used 14 vCPU-minutes."]}}